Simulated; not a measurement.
{"formula": "Pr2O2S", "space_group": "P-3m1", "property": "Seebeck coefficient against doping and temperature", "of": {"carriers": "holes"}, "method": {"name": "Boltzmann equation at a constant relaxation time, on r²SCAN's bands with spin–orbit coupling", "program": "VASP 6.6.1 and BoltzTraP2 26.3.1", "known_error": "In our only tests with gaps over 1 eV in r²SCAN, on three oxides and TiCoSb, whose gaps reach 2.2 eV, it fell short of all 14 measured coefficients, typically by a third."}, "notes": ["The bands are VASP's, with its own PAW files, since our DFT code can't give spin–orbit coupling with the PAW files that we made to hold 4f in the core. So their gap without the coupling can differ from the ground state's.", "BoltzTraP2 interpolated the bands from 128 k-points that symmetry leaves distinct, and misses further points near the edges by about 1 meV.", "Each mass is that of one parabolic band with as many holes and the same conductivity or Seebeck coefficient.", "The values without an axis are for grains of all orientations side by side.", "While one sign of carrier conducts, the coefficient depends on how the relaxation time changes with energy, and not on its length. The second set of values has scattering in proportion to the density of states, which in doped crystals missed measurements by more, nearly always falling short, and sometimes had the wrong sign.", "Doping only moves the Fermi level in the static crystal's bands, which is crude at 10²¹ per cm³. Phonon drag and polarons are left out, and whether the crystal can be so doped or so heated isn't calculated.", "The remaining notes are on the crystal's structure and ground state.", "Pr is calculated as trivalent, with its 4f electrons held in the core, so their moment and levels are left out. Its PAW file is pslibrary's, regenerated with an added f projector that was set by agreement with VASP.", "Pr's filled 4f level can really lie above the anions' bands, and narrow the gap greatly.", "The gap in r²SCAN is usually too narrow, unless a real 4f level lies inside it."], "caution": "Some of these results are doubtful; see the notes after them.", "values": {"net_doping_per_cm3": [1e+18, 1e+19, 1e+20, 1e+21], "seebeck_coefficient_microvolt_per_K": {"300 K": [565, 369, 193, 72], "600 K": [683, 485, 293, 125], "900 K": [744, 546, 350, 169]}, "seebeck_coefficient_with_scattering_by_density_of_states_microvolt_per_K": {"300 K": [483, 288, 119, 35], "600 K": [596, 399, 211, 70], "900 K": [663, 465, 271, 103]}, "seebeck_coefficient_by_axis_microvolt_per_K": {"a": {"300 K": [567, 371, 195, 74], "600 K": [686, 488, 295, 126], "900 K": [745, 547, 350, 167]}, "c": {"300 K": [551, 356, 178, 49], "600 K": [659, 462, 270, 112], "900 K": [740, 543, 349, 188]}}, "conductivity_over_relaxation_time_1e18_per_ohm_m_s": {"300 K": [0.019, 0.19, 1.8, 17], "600 K": [0.017, 0.17, 1.7, 15], "900 K": [0.015, 0.15, 1.5, 14]}, "conductivity_over_relaxation_time_by_axis_1e18_per_ohm_m_s": {"a": {"300 K": [0.025, 0.25, 2.4, 23], "600 K": [0.023, 0.23, 2.3, 21], "900 K": [0.021, 0.21, 2.1, 19]}, "c": {"300 K": [0.0073, 0.072, 0.67, 4.5], "600 K": [0.0056, 0.055, 0.53, 4.0], "900 K": [0.0046, 0.046, 0.45, 3.8]}}, "fermi_level_below_the_valence_band_top_eV": {"300 K": [-0.1, -0.04, 0.03, 0.17], "600 K": [-0.27, -0.15, -0.02, 0.15], "900 K": [-0.46, -0.29, -0.1, 0.11]}, "conductivity_mass_in_electron_masses": {"300 K": [1.5, 1.5, 1.5, 1.7], "600 K": [1.6, 1.6, 1.7, 1.8], "900 K": [1.8, 1.8, 1.9, 2.0]}, "seebeck_mass_in_electron_masses": {"300 K": [1.7, 1.8, 1.9, 2.5], "600 K": [2.2, 2.2, 2.2, 2.4], "900 K": [2.3, 2.3, 2.3, 2.4]}, "highest_power_factor_over_relaxation_time_1e10_W_per_m_K2_s": {"300 K": 9.7, "600 K": 25, "900 K": 40}, "doping_at_that_power_factor_per_cm3": {"300 K": 5e+20, "600 K": 7e+20, "900 K": 1e+21}, "seebeck_coefficient_at_that_power_factor_microvolt_per_K": {"300 K": 101, "600 K": 145, "900 K": 169}, "gap_of_these_bands_eV": 3.16}, "structure": {"cell": {"a": 4.014, "c": 6.896}, "sites": [["Pr", "2d", "1/3", "2/3", 0.2803], ["O", "2d", "1/3", "2/3", 0.629], ["S", "1a", 0, 0, 0]], "relaxed_in": "r²SCAN", "starting_structure": "a calculated one from the Materials Project"}, "ground_state": {"method": "r²SCAN", "program": "our DFT code", "energy_above_hull_meV_per_atom": 0, "magnetic_order_without_4f_moments": "none"}, "notes_on_the_results": {"notes": ["The bands have a gap of 3.16 eV, against a gap of 3.22 eV without spin–orbit coupling. The 4f electrons of Pr are held in the core. That leaves out their moments, which would scatter the carriers, and their levels, which may lie in the gap and trap them.", "Within 0.3 eV of their top, the valence bands have maxima at A (one valley) and at A (one valley, 0.10 eV lower). Valleys with a barrier of under 15 meV between them count as one.", "The highest power factor is sought among the dopings of 10¹⁷ to 10²¹ per cm³ that give the coefficient the carriers' own sign, and leave the Fermi level within 0.5 eV of the gap. At 900 K it is still rising at one of those limits."]}, "run_times": {"this_property": ["VASP, r²SCAN single point, 2 runs (5 atoms): 19 s (75 k-points, light settings) and 40 s (243 k-points) on 4 vCPUs (AMD EPYC).", "VASP, r²SCAN single point with band energies (5 atoms, 144 k-points, bands at 105 k-points): 90 s on 4 vCPUs (Intel Xeon).", "VASP, r²SCAN+SOC single point with band energies, 3 runs (5 atoms, 144 k-points): from 2.7 min (bands at 54 k-points) to 4.0 min (bands at 96 k-points) on 16 vCPUs (AMD EPYC), summing to 9.4 min.", "BoltzTraP2, band interpolation and Boltzmann transport (5 atoms, 4 bands, 128 irreducible k-points): 6 s on 4 vCPUs (AMD EPYC).", "BoltzTraP2, band interpolation and search for valleys (5 atoms, 4 bands, 128 irreducible k-points): 3 s on 4 vCPUs (AMD EPYC).", "Together these used 2.7 vCPU-hours."]}}